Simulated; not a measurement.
{"formula": "YAg4Au", "space_group": "F-43m", "property": "optical response and colour of a metal", "method": {"name": "r²SCAN", "program": "dft", "known_error": "In our tests on 21 metals, its reflectance near 633 nm missed the measured one by 4 percentage points in the median, but by 19 to 28 in copper, TiN and AuAl₂, and in an earlier test by 38 in VN."}, "notes": ["The spectrum is that of independent particles, without local fields or spin–orbit coupling. The free electrons' damping isn't calculated, but taken as 0.1 eV. The transitions between bands are smeared by 0.1 eV, and their lifetimes, which would smooth peaks and dips, are left out.", "A reflectance is a flat surface's at normal incidence, and the colour is that of its mirror reflection in daylight. They and ε are means over polarisations. The film is free-standing and has that mean ε, and the sunlight is AM1.5G. The sphere is far smaller than the wavelength, and a value for a range is a mean over photon energy.", "r²SCAN puts the filled d bands of Ag too high, so any transitions from them begin too low, in a true metal by some tenths of an eV.", "The lowest plasmon is taken as the first energy at which ε₁ rises through zero with an ε₂ under 2, or under 5 if that zero is sharp. The strongest peak of energy loss can lie far higher. Over 8 eV ε₁ often grazes zero, so the plasmon can be many eV wide, and another zero could have counted. Its energy hasn't been tested against measurement."], "values": {"unscreened_plasma_energy_of_free_electrons_eV": 3.85, "lowest_plasmon_eV": 9.23, "interband_onset_eV": null, "reflectance_percent": {"450 nm": 52, "550 nm": 59, "633 nm": 56, "650 nm": 57}, "permittivity_at_633_nm": {"ε1": -4.2, "ε2": 16}, "interband_ε2": {"0.5 eV": 141, "0.75 eV": 74, "1 eV": 19, "1.25 eV": 12, "1.5 eV": 11, "2 eV": 16, "3 eV": 9.6, "5 eV": 4.2}, "plasmonic_quality_−ε1/ε2_at_633_nm": 0.26, "colour_CIELAB": {"L*": 80, "a*": -3, "b*": 5, "C*": 6}, "sunlight_absorbed_by_an_opaque_piece_percent": 36, "daylight_through_a_10_nm_film_percent": 28, "absorption_of_a_small_sphere_in_water_um2_per_um3": {"400 to 700 nm": 22, "700 to 1350 nm": 6.9}, "mean_interband_ε2_from_800_to_2500_nm": 42}, "structure": {"cell": {"a": 7.724}, "sites": [["Y", "4a", 0, 0, 0], ["Ag", "16e", 0.6246, 0.6246, 0.6246], ["Au", "4c", 0.25, 0.25, 0.25]], "relaxed_in": "r²SCAN", "starting_structure": "a calculated one from the Alexandria database"}, "ground_state": {"method": "r²SCAN", "program": "dft", "energy_above_hull_meV_per_atom": 88, "magnetic_order": "none"}, "notes_on_the_results": {"notes": ["The mean ε₁ first rises through zero at 5.99 eV, but with an ε₂ of 4.1 that is too damped to count as a plasmon. With such a loss a zero counts only if its width is under a fifth of its energy, and this one's width is 1.62 eV. The lowest zero that is sharp, or has little loss, is the plasmon at 9.23 eV.", "Up to 8 eV, the mean ε₂ of the transitions between bands has local peaks of 18 at 1.8 eV and 5.6 at 6.2 eV. It is already over 1 at 0.3 eV, the lowest energy that is looked at, so no onset is given. A clear window, in which it stays under 1 just above the plasmon, is looked for only where the plasmon lies under 5 eV.", "Between 0.5 and 5 eV, a small sphere of it in water absorbs with its most prominent peak at 4.80 eV, where its cross-section for each volume is 107 μm² per μm³ and ε is −2.0 + 4.2i. The sphere's plasmon needs ε₁ near −3.5 and a small ε₂."]}, "run_times": {"this_property": ["r²SCAN single point with independent-particle optics (6 atoms, 8×8×8 k-mesh, 93 bands, k·p interpolation between the k-points): 45 s on 4 vCPUs (Intel Xeon)."]}}